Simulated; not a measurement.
{"formula": "Al7C3N3", "space_group": "P6_3mc", "property": "surface energy and work function", "of": {"face": "(0 0 0 1)", "terminations": ["Al, with C at 0.34 Å beneath it as cut", "Al, with C at 0.40 Å beneath it as cut"]}, "method": {"name": "r²SCAN on a slab", "program": "dft", "known_error": "In our r²SCAN tests, work functions were 0.2 eV too low on average and up to 0.7 (37 faces of 16 crystals), and five elements' mean surface energies within 21% of measurement; compounds' are untested."}, "notes": ["The surface stress is rough: in our test on one face of a metal, it went from 0.8 to 1.9 N/m with the mesh and the thickness.", "The cut breaks 22.1 Al–C (2.18 to 2.23 Å) bonds per nm², for the two new faces together.", "The slab's two sides differ, so its energy and stress are their means, and any pair of numbers is in the order of the terminations.", "The slab is bare and stoichiometric. A learned potential (PET-OMat) chose its cut and starting positions, from which r²SCAN relaxed it, with its middle held. A reconstruction may have been missed, and no other thickness was tried."], "structure": {"cell": {"a": 3.232, "c": 31.858}, "sites": [["Al", "2a", 0, 0, 0], ["Al", "2a", 0, 0, 0.1302], ["Al", "2a", 0, 0, 0.2807], ["Al", "2b", "1/3", "2/3", 0.0726], ["Al", "2b", "1/3", "2/3", 0.2019], ["Al", "2b", "1/3", "2/3", 0.3589], ["Al", "2b", "1/3", "2/3", 0.9206], ["C", "2a", 0, 0, 0.0601], ["C", "2a", 0, 0, 0.3888], ["C", "2b", "1/3", "2/3", 0.1409], ["N", "2a", 0, 0, 0.2231], ["N", "2b", "1/3", "2/3", 0.3012], ["N", "2b", "1/3", "2/3", 0.9773]], "relaxed_in": "r²SCAN", "starting_structure": "a measured one from the Crystallography Open Database", "slab": {"atoms": 26, "thickness_A": 31.9, "surface_cell": {"a": 3.23, "b": 3.23, "gamma": 120.0}}}, "values": {"mean_surface_energy_J_per_m2": 1.16, "work_function_eV": [3.81, 3.42], "mean_tensile_surface_stress_averaged_over_directions_N_per_m": 2.7, "outer_atoms_move_out_from_slab_middle_A": [{"Al": -0.04}, {"Al": -0.1}]}, "ground_state": {"method": "r²SCAN", "program": "dft", "energy_above_hull_meV_per_atom": 110, "magnetic_order": "none"}, "run_times": {"this_property": ["The learned potential PET-OMat, first guess at the structure, which DFT may not use (26 atoms): 9 s on 4 vCPUs (Intel Xeon).", "The learned potential PET-OMat, screening and relaxations of candidate slabs, 4 runs: from 1.8 min (at most 112 atoms, 1 face) to 5.2 min (at most 200 atoms, 6 faces) on 16 vCPUs, summing to 11 min.", "r²SCAN relaxation in a fixed cell, 4 runs (cell with vacuum): from 31 s (26 atoms, 144 k-points, 4 steps) to 28 min (104 atoms, 24 k-points, 5 steps) on 16 vCPUs (AMD EPYC), summing to 66 min.", "r²SCAN single point, 7 runs: from 17 s (26 atoms, 289 k-points, cell with vacuum) to 6.8 min (104 atoms, 34 k-points, cell with vacuum) on 16 vCPUs (AMD EPYC), summing to 23 min.", "r²SCAN single point with band energies (104 atoms, 34 k-points, bands at 16 k-points, cell with vacuum): 9.9 min on 16 vCPUs (AMD EPYC).", "Together these used 29 vCPU-hours.", "These runs were for 4 cuts of its faces together."]}}